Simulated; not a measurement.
{"series": "Core levels after adsorption of compounds of Mo on TiN(111), with a full layer of O in the places of the next N, and H on one O in three", "what_changes": "the ligands", "about": "These values are gathered from the members' own records, and the series may have further members that aren't given here. A pair of members is compared in the methods that have both. The methods disagree on it if two put it in opposite orders, each by more than any stated margin, and it's otherwise too close to tell if one is within that margin. Signs are counted likewise. A percentage is null where the mean size is within the margin. Agreement between methods doesn't show that they're right.", "quantities": [{"quantity": "Mo 3d5/2 binding energy from the Fermi level, in eV", "methods_and_checks": ["Plane-wave PAW DFT in VASP 6.6.1, as the difference of total energies with and without a core hole, corrected on a surface for the hole's periodic images. Each functional takes the same structure, which r²SCAN+rVV10 in our DFT code relaxed, mostly from a learned potential's proposal. Each element's binding energies are tied to one measured line, so the functionals' agreement on their size shows little, and it's their changes between members that test them. The runs have a frozen core, and on our test molecules r²SCAN's 2p shifts of Al, Si, P and S were on average 6 to 7% larger than all-electron PySCF's, by up to 0.6 eV, and some metals' were off by as large a share or more. A small shift whose initial- and final-state parts nearly cancel can be off by a larger one. A member with unlike atoms of an element gives the sort that its note names. Unless the quantity names an element, that atom can be of another element from one member to the next, as the one that binds comes first. Outside metals each face has its own zero, its vacuum level, so a change of binding energy between faces includes that of their potentials, and spectra wouldn't show it as it stands. Members can differ in their site and coverage, and their own records have the known errors."], "members": [{"member": "MoOCl4", "note": "3d5/2 of Mo in MoOCl4, bonded to O and 4 Cl; its own record has a doubt; its sort is unchecked against measurements", "r²SCAN": 228.92, "RPBE": 228.92, "PBEsol": 228.92}, {"member": "MoCl5", "note": "3d5/2 of Mo in MoCl5, bonded to H and 5 Cl, and to Ti of the surface; its own record has a doubt; its sort is unchecked against measurements", "r²SCAN": 228.58, "RPBE": 228.61, "PBEsol": 228.62}, {"member": "MoF6", "note": "3d5/2 of Mo in MoF6, bonded to 6 F, and to Ti of the surface; its own record has a doubt; its sort is unchecked against measurements", "r²SCAN": 229.49, "RPBE": 229.61, "PBEsol": 229.67}], "agreement": {"margin": 0.1, "all methods": {"on_each_member's_sign": {"agree": 3, "disagree": 0}, "on_each_pair's_order": {"agree": 3, "disagree": 0}}, "RPBE against r²SCAN": {"on_each_member's_sign": {"agree": 3, "disagree": 0}, "on_each_pair's_order": {"agree": 3, "disagree": 0}, "mean_difference": 0.05, "mean_absolute_difference_as_percent_of_the_mean_size": 0.0, "mean_absolute_difference_in_changes_between_members_as_percent_of_their_mean_size": 13.2}, "PBEsol against r²SCAN": {"on_each_member's_sign": {"agree": 3, "disagree": 0}, "on_each_pair's_order": {"agree": 3, "disagree": 0}, "mean_difference": 0.0733, "mean_absolute_difference_as_percent_of_the_mean_size": 0.0, "mean_absolute_difference_in_changes_between_members_as_percent_of_their_mean_size": 19.8}}}, {"quantity": "shift of the named atom's line from the free molecule's, in eV", "methods_and_checks": ["Plane-wave PAW DFT in VASP 6.6.1, as the difference of total energies with and without a core hole, corrected on a surface for the hole's periodic images. Each functional takes the same structure, which r²SCAN+rVV10 in our DFT code relaxed, mostly from a learned potential's proposal. Each element's binding energies are tied to one measured line, so the functionals' agreement on their size shows little, and it's their changes between members that test them. The runs have a frozen core, and on our test molecules r²SCAN's 2p shifts of Al, Si, P and S were on average 6 to 7% larger than all-electron PySCF's, by up to 0.6 eV, and some metals' were off by as large a share or more. A small shift whose initial- and final-state parts nearly cancel can be off by a larger one. A member with unlike atoms of an element gives the sort that its note names. Unless the quantity names an element, that atom can be of another element from one member to the next, as the one that binds comes first. Outside metals each face has its own zero, its vacuum level, so a change of binding energy between faces includes that of their potentials, and spectra wouldn't show it as it stands. Members can differ in their site and coverage, and their own records have the known errors."], "members": [{"member": "MoOCl4", "note": "3d5/2 of Mo in MoOCl4, bonded to O and 4 Cl; counted from free MoOCl4's Mo bonded to O and 4 Cl; its own record has a doubt; its sort is unchecked against measurements", "r²SCAN": -7.68, "RPBE": -7.29, "PBEsol": -7.06}, {"member": "MoF6", "note": "3d5/2 of Mo in MoF6, bonded to 6 F, and to Ti of the surface; counted from free MoF6's Mo bonded to 6 F; its own record has a doubt; its sort is unchecked against measurements", "r²SCAN": -10.7, "RPBE": -9.96, "PBEsol": -9.69}], "agreement": {"margin": 0.1, "all methods": {"on_each_member's_sign": {"agree": 2, "disagree": 0}, "on_each_pair's_order": {"agree": 1, "disagree": 0}}, "RPBE against r²SCAN": {"on_each_member's_sign": {"agree": 2, "disagree": 0}, "on_each_pair's_order": {"agree": 1, "disagree": 0}, "mean_difference": 0.565, "mean_absolute_difference_as_percent_of_the_mean_size": 6.1, "mean_absolute_difference_in_changes_between_members_as_percent_of_their_mean_size": 11.6}, "PBEsol against r²SCAN": {"on_each_member's_sign": {"agree": 2, "disagree": 0}, "on_each_pair's_order": {"agree": 1, "disagree": 0}, "mean_difference": 0.815, "mean_absolute_difference_as_percent_of_the_mean_size": 8.9, "mean_absolute_difference_in_changes_between_members_as_percent_of_their_mean_size": 12.9}}}, {"quantity": "Cl 2p3/2 binding energy from the Fermi level, in eV", "methods_and_checks": ["Plane-wave PAW DFT in VASP 6.6.1, as the difference of total energies with and without a core hole, corrected on a surface for the hole's periodic images. Each functional takes the same structure, which r²SCAN+rVV10 in our DFT code relaxed, mostly from a learned potential's proposal. Each element's binding energies are tied to one measured line, so the functionals' agreement on their size shows little, and it's their changes between members that test them. The runs have a frozen core, and on our test molecules r²SCAN's 2p shifts of Al, Si, P and S were on average 6 to 7% larger than all-electron PySCF's, by up to 0.6 eV, and some metals' were off by as large a share or more. A small shift whose initial- and final-state parts nearly cancel can be off by a larger one. A member with unlike atoms of an element gives the sort that its note names. Unless the quantity names an element, that atom can be of another element from one member to the next, as the one that binds comes first. Outside metals each face has its own zero, its vacuum level, so a change of binding energy between faces includes that of their potentials, and spectra wouldn't show it as it stands. Members can differ in their site and coverage, and their own records have the known errors."], "members": [{"member": "MoOCl4", "note": "2p3/2 of Cl in MoOCl4, bonded to Mo, and to Ti of the surface; the mean of 1 at 198.52 and 1 at 198.94 in r²SCAN; its sort is unchecked against measurements", "r²SCAN": 198.73, "RPBE": 198.73, "PBEsol": 198.79}, {"member": "MoCl5", "note": "2p3/2 of Cl in MoCl5, bonded to Mo, and to Ti of the surface; its own record has a doubt; its sort is unchecked against measurements", "r²SCAN": 198.32, "RPBE": 198.33, "PBEsol": 198.42}], "agreement": {"margin": 0.1, "all methods": {"on_each_member's_sign": {"agree": 2, "disagree": 0}, "on_each_pair's_order": {"agree": 1, "disagree": 0}}, "RPBE against r²SCAN": {"on_each_member's_sign": {"agree": 2, "disagree": 0}, "on_each_pair's_order": {"agree": 1, "disagree": 0}, "mean_difference": 0.005, "mean_absolute_difference_as_percent_of_the_mean_size": 0.0, "mean_absolute_difference_in_changes_between_members_as_percent_of_their_mean_size": 2.4}, "PBEsol against r²SCAN": {"on_each_member's_sign": {"agree": 2, "disagree": 0}, "on_each_pair's_order": {"agree": 1, "disagree": 0}, "mean_difference": 0.08, "mean_absolute_difference_as_percent_of_the_mean_size": 0.0, "mean_absolute_difference_in_changes_between_members_as_percent_of_their_mean_size": 9.8}}}]}